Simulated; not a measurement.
{"formula": "AcMnGeO5", "space_group": "C2/c", "property": "orbital make-up of the electronic states", "method": {"name": "r²SCAN+U (U = 1.7 eV on Mn), with Löwdin's projections of the states", "program": "our DFT code", "known_error": "In our tests on eleven compounds of Cr to Ni, VASP's U, which acts on other orbitals than our DFT code's, gave the d states 1 to 9 points more of the valence edge, in one made the lowest empty state another band's, and moved the d states' centre up by up to 0.4 eV and the anion's p down by up to 0.6 in the five where those were compared, while another choice of orbitals often changes a share by 10 to 60% of itself."}, "notes": ["Our DFT code projects the states on free atoms' orbitals, made orthogonal by Löwdin's method, and our own script averages over energy, so counts and shares are approximate.", "A shell's centre is the mean energy of the middle 80% of its filled states, over all its element's atoms, and its marks are the means around their 10% and 90% points. Its count includes its share of the bonds, so a formally empty shell has one too.", "What a shell has below the lowest energy that is counted, as in the 2s bands of N, O and F, is left out, so its count can be short.", "Energies are from the valence-band top, and states are counted down to −12 eV, or −17 for Ge 4s. A shell may have gaps between its marks, so its centre is a mean and needn't be a level. Weight in a distant band can pull a mark far out, and the centre too.", "The U lowers the filled states of the shell that it acts on and raises the empty ones, so these figures depend on its size.", "The shares of the highest filled and the lowest empty state are means over any states that are degenerate with them. Those within 0.3 eV can differ, since a flatter band nearby can outweigh that state.", "The rest of the states lies in shells that aren't named, such as most elements' outer s, or in no orbital, as between the atoms. Most metals' empty p shells aren't projected on, so their neighbours' counts and shares take in part of that weight.", "The d shell of Ac is wide enough to take in part of the neighbours' states, so its weight in the filled states can be too high.", "The f shell of Ac is empty in the free atom, so its count is mixed in from other states, and its weight in the filled states depends much on the projection.", "The values leave out spin–orbit coupling.", "The remaining notes are on the crystal's structure and ground state.", "In our tests on oxides, the gap in r²SCAN with a U missed measured ones by 0.5 eV on average, and was about as often too wide as too narrow.", "r²SCAN+U can choose the wrong magnetic order, or give one to a crystal that really has none."], "caution": "The crystal's structure or ground state is in some doubt; see the notes after the results.", "structure": {"cell": {"a": 7.002, "b": 9.241, "c": 6.934, "beta": 108.46}, "sites": [["Mn", "4a", 0, 0, 0], ["Ac", "4e", 0, 0.3423, 0.25], ["Ge", "4e", 0, 0.6996, 0.25], ["O", "4e", 0, 0.071, 0.25], ["O", "8f", 0.1149, 0.1907, 0.6096], ["O", "8f", 0.1599, 0.4136, 0.9353]], "relaxed_in": "r²SCAN+U (U = 1.7 eV on Mn)", "starting_structure": "a guess, made by putting other elements into another crystal's structure, and relaxing or resizing it with learned potentials"}, "values": {"filled_shells": {"Mn 3d": {"electrons_per_atom": 4.9, "centre_eV": -3.0, "lower_mark_eV": -5.0, "upper_mark_eV": -0.4}, "Ac 6d": {"electrons_per_atom": 1.0, "centre_eV": -3.11, "lower_mark_eV": -5.3, "upper_mark_eV": -1.3}, "Ac 5f": {"electrons_per_atom": 0.4, "centre_eV": -2.64, "lower_mark_eV": -5.7, "upper_mark_eV": -0.9}, "Ge 4s": {"electrons_per_atom": 0.5, "centre_eV": -7.25, "lower_mark_eV": -7.5, "upper_mark_eV": -5.3}, "Ge 4p": {"electrons_per_atom": 0.9, "centre_eV": -4.28, "lower_mark_eV": -5.3, "upper_mark_eV": -2.4}, "O 2p": {"electrons_per_atom": 4.9, "centre_eV": -2.6, "lower_mark_eV": -5.3, "upper_mark_eV": -0.8}}, "shares_within_0.3_eV_of_the_valence_band_top_percent": {"O 2p": 62, "Mn 3d": 31, "Ac 6d": 1, "Ac 5f": 1, "Ge 4p": 1, "the rest": 4}, "shares_within_0.3_eV_of_the_conduction_band_bottom_percent": {"Mn 3d": 62, "O 2p": 26, "Ac 6d": 2, "Ge 4p": 1, "the rest": 9}, "shares_of_the_highest_filled_state_percent": {"O 2p": 71, "Mn 3d": 24, "Ac 6d": 1, "the rest": 3}, "shares_of_the_lowest_empty_state_percent": {"Mn 3d": 61, "O 2p": 22, "Ac 6d": 2, "Ge 4s": 1, "Ge 4p": 1, "the rest": 13}}, "ground_state": {"method": "r²SCAN+U", "program": "our DFT code", "energy_above_hull_meV_per_atom": 0, "magnetic_order": "antiferromagnetic"}, "notes_on_the_results": {"notes": ["The remaining notes are on the crystal's structure and ground state.", "The crystal's relaxation began in space group P-1 with 16 atoms in the primitive cell, and ended within 0.03 Å of the higher symmetry of space group C2/c.", "The electrons with a U may settle in several states, and this is the lowest that a search found in this cell."]}, "run_times": {"this_property": ["Our DFT code, r²SCAN+U single point with density of states (32 atoms, 48 k-points, 486-point k-mesh for the density of states, spin-polarised): 3.1 min on 16 vCPUs (Intel Xeon)."]}}